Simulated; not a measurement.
{"formula": "Ca2Ni12Si7", "space_group": "P-6", "property": "orbital make-up of the electronic states", "method": {"name": "r²SCAN, with Löwdin's projections of the states", "program": "our DFT code", "known_error": "In our tests on 61 crystals, our DFT code and VASP agreed within 0.05 eV on a centre and 1 point on a share nine times in ten, but another choice of orbitals often changes a share by 10 to 60% of itself, and typically moves a centre by 0.1 eV, or by 0.3 for an early metal's d and 0.7 for a metal's p."}, "notes": ["Our DFT code projects the states on free atoms' orbitals, made orthogonal by Löwdin's method, and our own script averages over energy, so counts and shares are approximate.", "A shell's centre is the mean energy of the middle 80% of its filled states, over all its element's atoms, and its marks are the means around their 10% and 90% points. Its count includes its share of the bonds, so a formally empty shell has one too.", "Energies are from the Fermi level, and states are counted down to −12 eV, or −17 for Si 3p. A shell may have gaps between its marks, so its centre is a mean and needn't be a level. Weight in a distant band can pull a mark far out, and the centre too.", "Densities of states are of both spins, and are converged to about 5%, except beside narrow peaks and in dips. Those at the Fermi level are averaged over about 0.1 eV, so beside a steep edge they take in its tail.", "The rest of the states lies in shells that aren't named, such as most elements' outer s, or in no orbital, as between the atoms. Most metals' empty p shells aren't projected on, so their neighbours' counts and shares take in part of that weight.", "The empty d shell of Ca is projected on for the shares, and not for the counts.", "The d shell of Ca is wide enough to take in part of the neighbours' states, so its weight at the Fermi level can be too high."], "values": {"filled_shells": {"Ni 3d": {"electrons_per_atom": 8.9, "centre_eV": -2.35, "lower_mark_eV": -4.2, "upper_mark_eV": -1.0}, "Si 3p": {"electrons_per_atom": 3.2, "centre_eV": -4.06, "lower_mark_eV": -6.5, "upper_mark_eV": -1.1}}, "states_at_the_fermi_level_per_eV_per_atom": 0.57, "mean_states_per_eV_per_atom_in_ranges_from_the_fermi_level": {"−1.5 to 0 eV": 0.86, "−0.3 to 0 eV": 0.61, "0 to 0.3 eV": 0.41, "0 to 1.5 eV": 0.39}, "shares_at_the_fermi_level_percent": {"Ni 3d": 57, "Si 3p": 23, "Ca 3d": 9, "the rest": 12}, "states_at_the_fermi_level_per_eV_per_atom_of_its_element": {"Ca 3d": 0.51, "Ni 3d": 0.57, "Si 3p": 0.39}}, "structure": {"cell": {"a": 9.139, "c": 3.664}, "sites": [["Ca", "1a", 0, 0, 0], ["Ca", "1d", "1/3", "2/3", 0.5], ["Ni", "3j", 0.1125, 0.3865, 0], ["Ni", "3j", 0.3888, 0.2012, 0], ["Ni", "3k", 0.0384, 0.7557, 0.5], ["Ni", "3k", 0.5544, 0.1287, 0.5], ["Si", "1e", "2/3", "1/3", 0], ["Si", "3j", 0.0573, 0.6077, 0], ["Si", "3k", 0.2658, 0.0324, 0.5]], "relaxed_in": "r²SCAN", "starting_structure": "a calculated one from the Alexandria database"}, "ground_state": {"method": "r²SCAN", "program": "our DFT code", "energy_above_hull_meV_per_atom": 24, "magnetic_order": "none"}, "notes_on_the_results": {"notes": ["Within 1.5 eV of the Fermi level the density of states, per eV and atom and averaged over about 0.1 eV, is highest (2.08) at the lower end of that range. Within 1.5 eV of the Fermi level it is lowest (0.29) at +1.00 eV."]}, "run_times": {"this_property": ["Our DFT code, r²SCAN single point with density of states, 2 runs (21 atoms, 250 k-points, 1,458-point k-mesh for the density of states): 1.9 to 2.5 min each on 16 vCPUs (Intel Xeon).", "Of these, the runs added for the analysis of the shells (methods run: r²SCAN) used 40 vCPU-minutes.", "Of these, the runs added for the analysis of the Fermi level (methods run: r²SCAN) used 31 vCPU-minutes.", "A calculation may also rest on runs that weren't added for it."]}}